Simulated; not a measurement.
{"series": "A free film of Hf0.5Zr0.5O2, 6 layers of cations thick, with 4 in each, at its crystal's own lattice, doped with 1 × (2 Ga for Hf and 1 O vacancy) in the cell", "what_changes": "the phase and its face", "about": "These values are gathered from the members' own records, and the series may have further members that aren't given here. A pair of members is compared in the methods that have both. The methods disagree on it if two put it in opposite orders, each by more than any stated margin, and it's otherwise too close to tell if one is within that margin. Signs are counted likewise. A percentage is null where the mean size is within the margin. Agreement between methods doesn't show that they're right.", "quantities": [{"quantity": "the segregation energy from the middle to the top layer, in eV for each atom of the first-named dopant", "methods_and_checks": ["Single points, in VASP unless another code is named, on r²SCAN+rVV10 structures that the learned potential PET-MAD searched, at 0 K with static nuclei. One-shot HSE06 is HSE06's energy and levels on r²SCAN+rVV10's orbitals, without self-consistency. Each member is in the lowest form that was found to keep its phase and its dopants' depth, and their sites in those needn't be alike. r²SCAN+rVV10's segregation energies, against 4 estimated from annealed surfaces (Y in ZrO2 and Al2O3, Ca in MgO and Mg in Al2O3): 143% off on average (our mark is 50%), and 3 are too large in size; 4 of 4 have the right sign. This missed our marks. Their trends across dopants, and the solution energies, are unchecked. A search with twice the effort, from another seed, found a lower form, by over 0.05 eV a cell, in 3 of 35 of the dopants' depths that keep their phase. The largest gain was 1.05 eV a cell, or 70% of their mean solution energy."], "members": [{"member": "monoclinic (P2₁/c), (-111)", "note": "Its record lists doubts. With the dopants in the second layer, the O vacancy has ended at or partly at the top face, so the values there include its own segregation.", "r²SCAN+rVV10": -0.831, "r²SCAN": -0.784, "PBEsol": -0.757, "LDA": -0.803, "one-shot HSE06": -0.778}, {"member": "monoclinic (P2₁/c), (001)", "note": "Its record lists doubts. With the dopants in the second layer, the O vacancy has ended at or partly at the top face, so the values there include its own segregation.", "r²SCAN+rVV10": -1.006, "r²SCAN": -0.98, "PBEsol": -0.996, "LDA": -1.086, "one-shot HSE06": -1.024}, {"member": "polar orthorhombic (Pca2₁), (001), with 2 × (OH⁻ added on the polarisation's positive face and H⁺ added on its negative one)", "note": "Its record lists doubts. With the dopants in the middle, the bonds of a face's layer change by 0.52 Å, though the film passes our mark, so the values that count from it include that rearrangement. Its top is the polarisation's negative face.", "r²SCAN+rVV10": -0.898, "r²SCAN": -0.774, "PBEsol": -0.732, "LDA": -0.887, "one-shot HSE06": -0.678}, {"member": "polar orthorhombic (Pca2₁), (100)", "note": "Its record lists doubts. With the dopants in the middle, a lower form only narrowly fails our mark for keeping the phase, so no value here counts from there. With the dopants in the middle, the bonds of a face's layer change by 0.38 Å, though the film passes our mark, so the values that count from it include that rearrangement."}, {"member": "tetragonal (P4₂/nmc), (101)", "note": "Its record lists doubts.", "r²SCAN+rVV10": -0.662, "r²SCAN": -0.679, "PBEsol": -0.553, "LDA": -0.474, "one-shot HSE06": -0.701}], "agreement": {"margin": 0.03, "all methods": {"on_each_member's_sign": {"agree": 4, "disagree": 0}, "on_each_pair's_order": {"agree": 4, "disagree": 1, "too_close_to_tell": 1}}, "r²SCAN against r²SCAN+rVV10": {"on_each_member's_sign": {"agree": 4, "disagree": 0}, "on_each_pair's_order": {"agree": 5, "disagree": 0, "too_close_to_tell": 1}, "mean_difference": 0.045, "mean_absolute_difference_as_percent_of_the_mean_size": 6.3, "mean_absolute_difference_in_changes_between_members_as_percent_of_their_mean_size": 40.4}, "PBEsol against r²SCAN+rVV10": {"on_each_member's_sign": {"agree": 4, "disagree": 0}, "on_each_pair's_order": {"agree": 5, "disagree": 0, "too_close_to_tell": 1}, "mean_difference": 0.0897, "mean_absolute_difference_as_percent_of_the_mean_size": 10.6, "mean_absolute_difference_in_changes_between_members_as_percent_of_their_mean_size": 45.8}, "LDA against r²SCAN+rVV10": {"on_each_member's_sign": {"agree": 4, "disagree": 0}, "on_each_pair's_order": {"agree": 6, "disagree": 0}, "mean_difference": 0.0367, "mean_absolute_difference_as_percent_of_the_mean_size": 9.0, "mean_absolute_difference_in_changes_between_members_as_percent_of_their_mean_size": 74.7}, "one-shot HSE06 against r²SCAN+rVV10": {"on_each_member's_sign": {"agree": 4, "disagree": 0}, "on_each_pair's_order": {"agree": 4, "disagree": 1, "too_close_to_tell": 1}, "mean_difference": 0.054, "mean_absolute_difference_as_percent_of_the_mean_size": 9.7, "mean_absolute_difference_in_changes_between_members_as_percent_of_their_mean_size": 77.2}}}, {"quantity": "the segregation energy from the middle to the second layer, in eV for each atom of the first-named dopant", "methods_and_checks": ["Single points, in VASP unless another code is named, on r²SCAN+rVV10 structures that the learned potential PET-MAD searched, at 0 K with static nuclei. One-shot HSE06 is HSE06's energy and levels on r²SCAN+rVV10's orbitals, without self-consistency. Each member is in the lowest form that was found to keep its phase and its dopants' depth, and their sites in those needn't be alike. r²SCAN+rVV10's segregation energies, against 4 estimated from annealed surfaces (Y in ZrO2 and Al2O3, Ca in MgO and Mg in Al2O3): 143% off on average (our mark is 50%), and 3 are too large in size; 4 of 4 have the right sign. This missed our marks. Their trends across dopants, and the solution energies, are unchecked. A search with twice the effort, from another seed, found a lower form, by over 0.05 eV a cell, in 3 of 35 of the dopants' depths that keep their phase. The largest gain was 1.05 eV a cell, or 70% of their mean solution energy."], "members": [{"member": "monoclinic (P2₁/c), (-111)", "note": "Its record lists doubts. With the dopants in the second layer, the O vacancy has ended at or partly at the top face, so the values there include its own segregation.", "r²SCAN+rVV10": -0.321, "r²SCAN": -0.254, "PBEsol": -0.261, "LDA": -0.367, "one-shot HSE06": -0.238}, {"member": "monoclinic (P2₁/c), (001)", "note": "Its record lists doubts. With the dopants in the second layer, the O vacancy has ended at or partly at the top face, so the values there include its own segregation.", "r²SCAN+rVV10": -0.321, "r²SCAN": -0.29, "PBEsol": -0.325, "LDA": -0.416, "one-shot HSE06": -0.302}, {"member": "polar orthorhombic (Pca2₁), (100)", "note": "Its record lists doubts. With the dopants in the middle, a lower form only narrowly fails our mark for keeping the phase, so no value here counts from there. With the dopants in the middle, the bonds of a face's layer change by 0.38 Å, though the film passes our mark, so the values that count from it include that rearrangement."}, {"member": "tetragonal (P4₂/nmc), (101)", "note": "Its record lists doubts.", "r²SCAN+rVV10": -0.364, "r²SCAN": -0.371, "PBEsol": -0.291, "LDA": -0.232, "one-shot HSE06": -0.381}], "agreement": {"margin": 0.03, "all methods": {"on_each_member's_sign": {"agree": 3, "disagree": 0}, "on_each_pair's_order": {"agree": 0, "disagree": 2, "too_close_to_tell": 1}}, "r²SCAN against r²SCAN+rVV10": {"on_each_member's_sign": {"agree": 3, "disagree": 0}, "on_each_pair's_order": {"agree": 2, "disagree": 0, "too_close_to_tell": 1}, "mean_difference": 0.0303, "mean_absolute_difference_as_percent_of_the_mean_size": 10.4, "mean_absolute_difference_in_changes_between_members_as_percent_of_their_mean_size": null}, "PBEsol against r²SCAN+rVV10": {"on_each_member's_sign": {"agree": 3, "disagree": 0}, "on_each_pair's_order": {"agree": 0, "disagree": 1, "too_close_to_tell": 2}, "mean_difference": 0.043, "mean_absolute_difference_as_percent_of_the_mean_size": 13.6, "mean_absolute_difference_in_changes_between_members_as_percent_of_their_mean_size": null}, "LDA against r²SCAN+rVV10": {"on_each_member's_sign": {"agree": 3, "disagree": 0}, "on_each_pair's_order": {"agree": 0, "disagree": 2, "too_close_to_tell": 1}, "mean_difference": -0.003, "mean_absolute_difference_as_percent_of_the_mean_size": 27.1, "mean_absolute_difference_in_changes_between_members_as_percent_of_their_mean_size": null}, "one-shot HSE06 against r²SCAN+rVV10": {"on_each_member's_sign": {"agree": 3, "disagree": 0}, "on_each_pair's_order": {"agree": 2, "disagree": 0, "too_close_to_tell": 1}, "mean_difference": 0.0283, "mean_absolute_difference_as_percent_of_the_mean_size": 11.8, "mean_absolute_difference_in_changes_between_members_as_percent_of_their_mean_size": null}}}, {"quantity": "the segregation energy from the second to the top layer, in eV for each atom of the first-named dopant", "methods_and_checks": ["Single points, in VASP unless another code is named, on r²SCAN+rVV10 structures that the learned potential PET-MAD searched, at 0 K with static nuclei. One-shot HSE06 is HSE06's energy and levels on r²SCAN+rVV10's orbitals, without self-consistency. Each member is in the lowest form that was found to keep its phase and its dopants' depth, and their sites in those needn't be alike. r²SCAN+rVV10's segregation energies, against 4 estimated from annealed surfaces (Y in ZrO2 and Al2O3, Ca in MgO and Mg in Al2O3): 143% off on average (our mark is 50%), and 3 are too large in size; 4 of 4 have the right sign. This missed our marks. Their trends across dopants, and the solution energies, are unchecked. A search with twice the effort, from another seed, found a lower form, by over 0.05 eV a cell, in 3 of 35 of the dopants' depths that keep their phase. The largest gain was 1.05 eV a cell, or 70% of their mean solution energy."], "members": [{"member": "monoclinic (P2₁/c), (-111)", "note": "Its record lists doubts. With the dopants in the second layer, the O vacancy has ended at or partly at the top face, so the values there include its own segregation.", "r²SCAN+rVV10": -0.509, "r²SCAN": -0.53, "PBEsol": -0.496, "LDA": -0.437, "one-shot HSE06": -0.54}, {"member": "monoclinic (P2₁/c), (001)", "note": "Its record lists doubts. With the dopants in the second layer, the O vacancy has ended at or partly at the top face, so the values there include its own segregation.", "r²SCAN+rVV10": -0.685, "r²SCAN": -0.69, "PBEsol": -0.671, "LDA": -0.67, "one-shot HSE06": -0.722}, {"member": "polar orthorhombic (Pca2₁), (100)", "note": "Its record lists doubts. With the dopants in the middle, a lower form only narrowly fails our mark for keeping the phase, so no value here counts from there. With the dopants in the middle, the bonds of a face's layer change by 0.38 Å, though the film passes our mark, so the values that count from it include that rearrangement.", "r²SCAN+rVV10": -0.769, "r²SCAN": -0.723, "PBEsol": -0.713, "LDA": -0.763, "one-shot HSE06": -0.707}, {"member": "tetragonal (P4₂/nmc), (101)", "note": "Its record lists doubts.", "r²SCAN+rVV10": -0.298, "r²SCAN": -0.308, "PBEsol": -0.262, "LDA": -0.241, "one-shot HSE06": -0.32}], "agreement": {"margin": 0.03, "all methods": {"on_each_member's_sign": {"agree": 4, "disagree": 0}, "on_each_pair's_order": {"agree": 5, "disagree": 0, "too_close_to_tell": 1}}, "r²SCAN against r²SCAN+rVV10": {"on_each_member's_sign": {"agree": 4, "disagree": 0}, "on_each_pair's_order": {"agree": 6, "disagree": 0}, "mean_difference": 0.0025, "mean_absolute_difference_as_percent_of_the_mean_size": 3.6, "mean_absolute_difference_in_changes_between_members_as_percent_of_their_mean_size": 13.0}, "PBEsol against r²SCAN+rVV10": {"on_each_member's_sign": {"agree": 4, "disagree": 0}, "on_each_pair's_order": {"agree": 6, "disagree": 0}, "mean_difference": 0.0298, "mean_absolute_difference_as_percent_of_the_mean_size": 5.3, "mean_absolute_difference_in_changes_between_members_as_percent_of_their_mean_size": 9.5}, "LDA against r²SCAN+rVV10": {"on_each_member's_sign": {"agree": 4, "disagree": 0}, "on_each_pair's_order": {"agree": 6, "disagree": 0}, "mean_difference": 0.0375, "mean_absolute_difference_as_percent_of_the_mean_size": 6.6, "mean_absolute_difference_in_changes_between_members_as_percent_of_their_mean_size": 15.1}, "one-shot HSE06 against r²SCAN+rVV10": {"on_each_member's_sign": {"agree": 4, "disagree": 0}, "on_each_pair's_order": {"agree": 5, "disagree": 0, "too_close_to_tell": 1}, "mean_difference": -0.007, "mean_absolute_difference_as_percent_of_the_mean_size": 6.7, "mean_absolute_difference_in_changes_between_members_as_percent_of_their_mean_size": 19.3}}}, {"quantity": "the solution energy in the middle, against the dopants' and the host's own compounds, in eV for each atom of the first-named dopant", "methods_and_checks": ["Single points, in VASP unless another code is named, on r²SCAN+rVV10 structures that the learned potential PET-MAD searched, at 0 K with static nuclei. One-shot HSE06 is HSE06's energy and levels on r²SCAN+rVV10's orbitals, without self-consistency. Each member is in the lowest form that was found to keep its phase and its dopants' depth, and their sites in those needn't be alike. r²SCAN+rVV10's segregation energies, against 4 estimated from annealed surfaces (Y in ZrO2 and Al2O3, Ca in MgO and Mg in Al2O3): 143% off on average (our mark is 50%), and 3 are too large in size; 4 of 4 have the right sign. This missed our marks. Their trends across dopants, and the solution energies, are unchecked. A search with twice the effort, from another seed, found a lower form, by over 0.05 eV a cell, in 3 of 35 of the dopants' depths that keep their phase. The largest gain was 1.05 eV a cell, or 70% of their mean solution energy."], "members": [{"member": "monoclinic (P2₁/c), (-111)", "note": "Its record lists doubts. With the dopants in the second layer, the O vacancy has ended at or partly at the top face, so the values there include its own segregation.", "r²SCAN+rVV10": 1.32, "r²SCAN": 1.265, "PBEsol": 1.217, "LDA": 1.309, "one-shot HSE06": 1.251}, {"member": "monoclinic (P2₁/c), (001)", "note": "Its record lists doubts. With the dopants in the second layer, the O vacancy has ended at or partly at the top face, so the values there include its own segregation.", "r²SCAN+rVV10": 0.844, "r²SCAN": 0.829, "PBEsol": 0.804, "LDA": 0.888, "one-shot HSE06": 0.855}, {"member": "polar orthorhombic (Pca2₁), (001), with 2 × (OH⁻ added on the polarisation's positive face and H⁺ added on its negative one)", "note": "Its record lists doubts. With the dopants in the middle, the bonds of a face's layer change by 0.52 Å, though the film passes our mark, so the values that count from it include that rearrangement. Its top is the polarisation's negative face.", "r²SCAN+rVV10": 0.777, "r²SCAN": 0.676, "PBEsol": 0.601, "LDA": 0.742, "one-shot HSE06": 0.602}, {"member": "polar orthorhombic (Pca2₁), (100)", "note": "Its record lists doubts. With the dopants in the middle, a lower form only narrowly fails our mark for keeping the phase, so no value here counts from there. With the dopants in the middle, the bonds of a face's layer change by 0.38 Å, though the film passes our mark, so the values that count from it include that rearrangement."}, {"member": "tetragonal (P4₂/nmc), (101)", "note": "Its record lists doubts.", "r²SCAN+rVV10": 0.909, "r²SCAN": 0.852, "PBEsol": 0.745, "LDA": 0.797, "one-shot HSE06": 0.824}], "agreement": {"margin": 0.03, "all methods": {"on_each_member's_sign": {"agree": 4, "disagree": 0}, "on_each_pair's_order": {"agree": 5, "disagree": 1}}, "r²SCAN against r²SCAN+rVV10": {"on_each_member's_sign": {"agree": 4, "disagree": 0}, "on_each_pair's_order": {"agree": 5, "disagree": 0, "too_close_to_tell": 1}, "mean_difference": -0.057, "mean_absolute_difference_as_percent_of_the_mean_size": 5.9, "mean_absolute_difference_in_changes_between_members_as_percent_of_their_mean_size": 15.3}, "PBEsol against r²SCAN+rVV10": {"on_each_member's_sign": {"agree": 4, "disagree": 0}, "on_each_pair's_order": {"agree": 5, "disagree": 1}, "mean_difference": -0.121, "mean_absolute_difference_as_percent_of_the_mean_size": 12.5, "mean_absolute_difference_in_changes_between_members_as_percent_of_their_mean_size": 27.7}, "LDA against r²SCAN+rVV10": {"on_each_member's_sign": {"agree": 4, "disagree": 0}, "on_each_pair's_order": {"agree": 5, "disagree": 1}, "mean_difference": -0.0285, "mean_absolute_difference_as_percent_of_the_mean_size": 5.2, "mean_absolute_difference_in_changes_between_members_as_percent_of_their_mean_size": 29.0}, "one-shot HSE06 against r²SCAN+rVV10": {"on_each_member's_sign": {"agree": 4, "disagree": 0}, "on_each_pair's_order": {"agree": 5, "disagree": 1}, "mean_difference": -0.0795, "mean_absolute_difference_as_percent_of_the_mean_size": 8.8, "mean_absolute_difference_in_changes_between_members_as_percent_of_their_mean_size": 33.9}}}, {"quantity": "the solution energy in the top layer, against the dopants' and the host's own compounds, in eV for each atom of the first-named dopant", "methods_and_checks": ["Single points, in VASP unless another code is named, on r²SCAN+rVV10 structures that the learned potential PET-MAD searched, at 0 K with static nuclei. One-shot HSE06 is HSE06's energy and levels on r²SCAN+rVV10's orbitals, without self-consistency. Each member is in the lowest form that was found to keep its phase and its dopants' depth, and their sites in those needn't be alike. r²SCAN+rVV10's segregation energies, against 4 estimated from annealed surfaces (Y in ZrO2 and Al2O3, Ca in MgO and Mg in Al2O3): 143% off on average (our mark is 50%), and 3 are too large in size; 4 of 4 have the right sign. This missed our marks. Their trends across dopants, and the solution energies, are unchecked. A search with twice the effort, from another seed, found a lower form, by over 0.05 eV a cell, in 3 of 35 of the dopants' depths that keep their phase. The largest gain was 1.05 eV a cell, or 70% of their mean solution energy."], "members": [{"member": "monoclinic (P2₁/c), (-111)", "note": "Its record lists doubts. With the dopants in the second layer, the O vacancy has ended at or partly at the top face, so the values there include its own segregation.", "r²SCAN+rVV10": 0.489, "r²SCAN": 0.481, "LDA": 0.505, "one-shot HSE06": 0.474}, {"member": "monoclinic (P2₁/c), (001)", "note": "Its record lists doubts. With the dopants in the second layer, the O vacancy has ended at or partly at the top face, so the values there include its own segregation.", "r²SCAN+rVV10": -0.163, "r²SCAN": -0.151, "PBEsol": -0.193, "LDA": -0.198, "one-shot HSE06": -0.169}, {"member": "polar orthorhombic (Pca2₁), (001), with 2 × (OH⁻ added on the polarisation's positive face and H⁺ added on its negative one)", "note": "Its record lists doubts. With the dopants in the middle, the bonds of a face's layer change by 0.52 Å, though the film passes our mark, so the values that count from it include that rearrangement. Its top is the polarisation's negative face.", "r²SCAN+rVV10": -0.121, "r²SCAN": -0.099, "PBEsol": -0.131, "LDA": -0.145, "one-shot HSE06": -0.075}, {"member": "polar orthorhombic (Pca2₁), (100)", "note": "Its record lists doubts. With the dopants in the middle, a lower form only narrowly fails our mark for keeping the phase, so no value here counts from there. With the dopants in the middle, the bonds of a face's layer change by 0.38 Å, though the film passes our mark, so the values that count from it include that rearrangement.", "r²SCAN+rVV10": -0.227, "r²SCAN": -0.221, "PBEsol": -0.287, "LDA": -0.314, "one-shot HSE06": -0.246}, {"member": "tetragonal (P4₂/nmc), (101)", "note": "Its record lists doubts.", "r²SCAN+rVV10": 0.247, "r²SCAN": 0.173, "PBEsol": 0.192, "LDA": 0.324, "one-shot HSE06": 0.123}]}, {"quantity": "the change in the top's vacuum level over the bottom's, with the dopants in the top layer, in eV", "methods_and_checks": [{"for": ["monoclinic (P2₁/c), (-111)", "monoclinic (P2₁/c), (001)", "polar orthorhombic (Pca2₁), (100)", "tetragonal (P4₂/nmc), (101)"], "about": "Single points, in VASP unless another code is named, on r²SCAN+rVV10 structures that the learned potential PET-MAD searched, at 0 K with static nuclei. One-shot HSE06 is HSE06's energy and levels on r²SCAN+rVV10's orbitals, without self-consistency. Each member is in the lowest form that was found to keep its phase and its dopants' depth, and their sites in those needn't be alike. It hasn't been checked against measurements. A search with twice the effort, from another seed, found a lower form, by over 0.05 eV a cell, in 3 of 35 of the dopants' depths that keep their phase. The largest gain was 1.05 eV a cell, or 70% of their mean solution energy. A doped film often has several nearly tied forms, and which is lowest can change the vacuum's step by 1 eV, or as much as its whole size."}, {"for": ["polar orthorhombic (Pca2₁), (001), with 2 × (OH⁻ added on the polarisation's positive face and H⁺ added on its negative one)"], "about": "Single points, in VASP unless another code is named, on r²SCAN+rVV10 structures that the learned potential PET-MAD searched, at 0 K with static nuclei. One-shot HSE06 is HSE06's energy and levels on r²SCAN+rVV10's orbitals, without self-consistency. Each member is in the lowest form that was found to keep its phase and its dopants' depth, and their sites in those needn't be alike. It hasn't been checked against measurements. A search with twice the effort, from another seed, found a lower form, by over 0.05 eV a cell, in 3 of 35 of the dopants' depths that keep their phase. The largest gain was 1.05 eV a cell, or 70% of their mean solution energy. With hydrogen on the faces, the levels depend on which of several nearly tied arrangements is lowest. In 33 of our first 94 watered films with several forms, those within 0.1 eV of each other differed by over 0.5 eV in the vacuum's step, and by up to 1.9 eV, or 30% of an ionisation energy. A doped film often has several nearly tied forms, and which is lowest can change the vacuum's step by 1 eV, or as much as its whole size."}], "members": [{"member": "monoclinic (P2₁/c), (-111)", "note": "Its record lists doubts. With the dopants in the second layer, the O vacancy has ended at or partly at the top face, so the values there include its own segregation.", "r²SCAN+rVV10": 0.17, "r²SCAN": 0.17, "PBEsol": 0.16, "LDA": 0.15}, {"member": "monoclinic (P2₁/c), (001)", "note": "Its record lists doubts. With the dopants in the second layer, the O vacancy has ended at or partly at the top face, so the values there include its own segregation. "}, {"member": "polar orthorhombic (Pca2₁), (001), with 2 × (OH⁻ added on the polarisation's positive face and H⁺ added on its negative one)", "note": "Its record lists doubts. With the dopants in the middle, the bonds of a face's layer change by 0.52 Å, though the film passes our mark, so the values that count from it include that rearrangement. Its top is the polarisation's negative face.", "r²SCAN+rVV10": -0.02, "r²SCAN": -0.02, "PBEsol": -0.02, "LDA": -0.02}, {"member": "polar orthorhombic (Pca2₁), (100)", "note": "Its record lists doubts. With the dopants in the middle, a lower form only narrowly fails our mark for keeping the phase, so no value here counts from there. With the dopants in the middle, the bonds of a face's layer change by 0.38 Å, though the film passes our mark, so the values that count from it include that rearrangement.", "r²SCAN+rVV10": 0.25, "r²SCAN": 0.25, "PBEsol": 0.23, "LDA": 0.23}, {"member": "tetragonal (P4₂/nmc), (101)", "note": "Its record lists doubts.", "r²SCAN+rVV10": 0.02, "r²SCAN": 0.03, "PBEsol": 0.02, "LDA": 0.01}]}]}